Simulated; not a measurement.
{"formula": "CaAg2ZnGa", "space_group": "Imm2", "property": "optical response and colour of a metal", "method": {"name": "r²SCAN", "program": "dft", "known_error": "In our tests on 21 metals, its reflectance near 633 nm missed the measured one by 4 percentage points in the median, but by 19 to 28 in copper, TiN and AuAl₂, and in an earlier test by 38 in VN."}, "notes": ["The spectrum is that of independent particles, without local fields or spin–orbit coupling. The free electrons' damping isn't calculated, but taken as 0.1 eV. The transitions between bands are smeared by 0.1 eV, and their lifetimes, which would smooth peaks and dips, are left out.", "A reflectance is a flat surface's at normal incidence, and the colour is that of its mirror reflection in daylight. They and ε are means over polarisations. The film is free-standing and has that mean ε, and the sunlight is AM1.5G. The sphere is far smaller than the wavelength, and a value for a range is a mean over photon energy.", "r²SCAN puts the filled d bands of Ag too high, so any transitions from them begin too low, in a true metal by some tenths of an eV.", "The lowest plasmon is taken as the first energy at which ε₁ rises through zero with an ε₂ under 2, or under 5 if that zero is sharp. The strongest peak of energy loss can lie far higher. Over 8 eV ε₁ often grazes zero, so the plasmon can be many eV wide, and another zero could have counted. Its energy hasn't been tested against measurement."], "values": {"unscreened_plasma_energy_of_free_electrons_eV": 6.19, "least_unscreened_plasma_energy_over_polarisations_eV": 5.69, "polarisation_of_plasmon_and_onset": "along a", "lowest_plasmon_eV": 9.91, "interband_onset_eV": null, "reflectance_percent": {"450 nm": 68, "550 nm": 80, "633 nm": 75, "650 nm": 74}, "permittivity_at_633_nm": {"ε1": -18, "ε2": 17}, "interband_ε2": {"0.5 eV": 63, "0.75 eV": 51, "1 eV": 28, "1.25 eV": 20, "1.5 eV": 26, "2 eV": 15, "3 eV": 4.8, "5 eV": 4.4}, "plasmonic_quality_−ε1/ε2_at_633_nm": 1.1, "colour_CIELAB": {"L*": 91, "a*": -5, "b*": 8, "C*": 9}, "sunlight_absorbed_by_an_opaque_piece_percent": 25, "daylight_through_a_10_nm_film_percent": 31, "width_of_hyperbolic_range_eV": 0.0, "absorption_of_a_small_sphere_in_water_um2_per_um3": {"400 to 700 nm": 25, "700 to 1350 nm": 3.7}, "mean_interband_ε2_from_800_to_2500_nm": 35}, "structure": {"cell": {"a": 4.018, "b": 4.39, "c": 11.561}, "sites": [["Ca", "2a", 0, 0, 0], ["Ag", "2a", 0, 0, 0.3922], ["Ag", "2b", 0, 0.5, 0.7292], ["Zn", "2a", 0, 0, 0.6116], ["Ga", "2b", 0, 0.5, 0.254]], "relaxed_in": "r²SCAN", "starting_structure": "a calculated one from the Alexandria database"}, "ground_state": {"method": "r²SCAN", "program": "dft", "energy_above_hull_meV_per_atom": 97, "magnetic_order": "none"}, "notes_on_the_results": {"notes": ["The free electrons' plasma energy is 6.19 eV (6.5 along a, 6.3 along b and 5.7 along c). The plasmon is given for light polarised along a, where the crystal conducts best. With the transitions between bands, the lowest plasmon lies at 9.91 eV, where that polarisation's ε₁ rises through zero and ε₂, with the free electrons' part, is 1.1.", "For light polarised along a, the ε₂ of the transitions between bands is already over 1 at 0.3 eV, the lowest energy that is looked at, so no onset is given. A clear window, in which it stays under 1 just above the plasmon, is looked for only where the plasmon lies under 5 eV.", "The absorption of a small sphere of it in water has no strong, clear peak between 0.5 and 5 eV, but rises to 104 μm² per μm³ by 5 eV. The sphere's plasmon needs ε₁ near −3.5 and a small ε₂."]}, "run_times": {"this_property": ["r²SCAN single point with independent-particle optics (5 atoms, 576 k-points, 73 bands, k·p interpolation between the k-points): 1.8 min on 4 vCPUs (Intel Xeon)."]}}